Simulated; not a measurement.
{"film": "Ni", "face": "Ni(111)", "precursor": "NiCl2", "co_reactants": ["SiH(CH3)3"], "about": "A calculated cycle of thermal atomic layer deposition (ALD), in growth on one face of the film itself, so it says nothing of nucleation on another material. Its values are calculated, and use a measurement only where they say so. The precursor and the process may never have been tried, and volatility wasn't calculated. * marks an adsorbed species, (g) a gas and (s) a solid. Formulas show which atoms are joined, and no multiple bonds.", "caveat": "In rev-vdW-DF2's tests of this slab with Cl, CO and an adatom, a finer k-mesh than the energies' moved an energy of adsorption by up to 0.01 eV (0.8%), a wider cell (where the site was the same) by 0.007 eV (0.4%), and more held layers by 0.01 eV (0.6%), where the percentages are of those energies' mean size. r²SCAN+rVV10 makes the clean slab a stronger magnet than rev-vdW-DF2 does (0.81 μB an atom against 0.65), and can stand apart on it: counted from CH₄ and H₂, it puts a C atom 0.48 eV higher, against at most 0.13 on the pure metals without spin.", "series": ["Thermal ALD on Ni(111) with SiH(CH3)3, in which the metal's precursor changes", "Thermal ALD on Ni(111) from NiCl2, in which the co-reactant changes", "Thermal ALD from NiCl2 and SiH(CH3)3, in which the film or its face changes"], "conditions": "NiCl2 at 10 Pa for 2 s, then SiH(CH3)3 at 100 Pa for 10 s, each followed by 5 s in vacuum. Single NiCl2 units are in equilibrium with larger molecules, which are taken to land as such units with no barrier.", "method": {"slab": "The slab was cut from the crystal at rev-vdW-DF2's lattice (a = 3.497 Å), and is 6.1 Å thick, with its lowest 50% of atoms held. It's a magnet in rev-vdW-DF2, with up to 0.7 μB on an atom, and the learned potentials that proposed its structures take no spin.", "dft": "Plane-wave PAW DFT in our DFT code. Each adsorbed fragment and each step was calculated alone on a slab about 11 to 14 Å wide. Learned potentials proposed poses and paths, and rev-vdW-DF2 gave the structures and the adsorbates' harmonic vibrations. r²SCAN+rVV10, optB88-vdW and RPBE are single points on those. optB88-vdW is close kin to rev-vdW-DF2, so their agreement shows little. RPBE has no dispersion, and can leave a molecule unbound on those structures, which acts as a false barrier to its landing, so its kinetics means little for bulky precursors.", "network": "The steps were listed by rule: the loss of each ligand, the scissions of small fragments, chosen transfers of H and of ligands, and the ways to volatile products. A step outside that list may be faster. A metal complex or silane that any of our cycles doses is taken only in the pose in which it lands, even where a step makes it on the face. Some have a form that is lower by 0.2 to about 2 eV, so such a step can be far too slow. No step here joins C* to C2*, which can matter. ", "rates": "Harmonic transition-state theory, on the adsorbates' own modes less a saddle's lowest, with those under 50 cm⁻¹ raised to that, and ideal gases with their full entropy. There's no tunnelling, and equivalent paths count once. Diffusion and a molecule's landing in its adsorbed state are assumed to have no barrier. An atom joins or leaves a solid, with no barrier, as a bare adatom. On a flat face a lone one usually lies well above the solid, so the last ligand may leave more easily at a real step or island. A metal atom can also do so with one of the face's O, as at a kink, and in a further run with one halogen. Either can give etching, which may or may not be real. Where DFT's layers of a compound film's own elements, or of Al or Zn, gather into islands, atoms also pass straight between those and the solids, which can speed etching as well as growth, though a step's values are a lone adatom's. Other atoms first have to leave theirs.", "simulation": "Our own mean-field rate equations, with 15 sites a nm² and nothing fitted to measurements, ran from the clean face for up to 100 cycles. Residues can go on building up for thousands, so even a growth that isn't marked as still changing may later fall, or stop. By-products never return, one with a metal, Si or B but no C or H leaves no faster than its vapour pressure in that functional allows (where it isn't also a reactant, and the calculated solids and 100 Pa of O2 can make it up; RPBE's is often many powers of ten above the others', and can give false etching), and the face keeps its structure. In a cycle, residues stay on top and block the face, and a solid that their chemical potentials favour is only noted. The precursor was also run by itself, on the steps that all its cycles on this face share, and once more with its metal's carbides, nitrides, oxides and phosphides free to grow and one atomic layer of the film within reach. Any carbon of its own can also become graphite, with no barrier, in a third such run, and in no other. In those three its own O, and its N except on a nitride, are crowded as its other fragments are. No other solid has a surface of its own, so the model can miss the growth of an oxide that ends a real window. The cycles ended sooner only where they repeated exactly, or were very slow to integrate. Any others are marked as still changing if their deposit varied by over 5% plus 0.005 atoms a nm² in the last 30, unless they swing. A swing's mean can depend on the time steps. Si or B that nothing takes up stays adsorbed, so its dose limits itself by assumption. Bare foreign adatoms that are under 1e-20 a site name no solid, unless the face also holds islands of them, or bare carbon chains.", "crowding": "A fragment's binding weakens as in DFT's layers of it, or of one with the same two or more atoms other than H, and steeply beyond the densest, which a small cell can make too sharp for a large ligand. Any other, and NH3, is raised by the layer's spreading pressure times its van der Waals footprint, and if it's volatile by at most its binding. Any attraction in DFT's layers is left out, unless single atoms gather into islands. A gas with a calculated vapour pressure counts as volatile above 1e-4 Pa, a sharp switch that can itself start or stop the growth. Only this cycle's own layers lend their curves, so another cycle on this face may crowd the same fragment differently. A molecule that may lie on top of the layer takes almost no room, so one that evaporates slowly can pile up past a layer. A metal complex's saddle is raised as its reactants are, and any other by the mean of its two sides. There are no hydrogen bonds between unlike species, so NH3 and H2O are hindered too much. In 5678 of our rev-vdW-DF2 calculations of a fragment or a saddle in a layer of another, made after this rule was chosen, the mean rise was 0.52 eV, and 0.80 eV by this rule, whose mean error was 0.50 eV (77% of the rises' mean size). 40% of those layers were of O, CO, Cl or F, and 75% on pure metals. A full layer can jam, since a step's products need their whole size in it, which can give a false lack of growth. Growth can be very sensitive to those sizes: making one residue 7% smaller cut one cycle's a hundredfold, and giving fragments that differ only in H their own sizes, in place of one, moved some onsets by over 200 K, in several functionals alike. The model also assumes that H crowds only H, that bare metal atoms crowd only each other, that a co-reactant's own O, N, halogen, Si, B, Al or Zn species crowd only each other (but for O beside a halide or oxide precursor), and that all the rest crowd each other. In DFT's layers those groups do crowd each other. The assumption stands in for a real layer's defects and for reactions on top of it, so the groups' amounts can add up to more than a real face holds. One further run has a single group."}, "checks_against_measurements": ["This model missed our pass mark against published processes (70% of each outcome right, and temperatures within 50 K, better than guessing their median and 75% in order). So did an earlier version, whose cases guided its changes. It ran at its own doses, on flat faces, and is fitted to no case, but wasn't built blind to any. Growth counted, self-limited or not, at any temperature that the paper tried, unless one foreign solid stayed favoured. The figures are rev-vdW-DF2's. Its new cases are too few for a pass. Of 6 processes that grew the metal, it grew it in 3, but all of those are just old cases with one more dose. In 6 that grew an oxide or a nitride, it grew no metal, but nothing else either. For 7 precursors, its temperatures of decomposition were a mean 219 K from the published ones (42% of the absolute temperature; +162 K with its sign), or 120 K (23%; +40 K) if their carbon can become graphite, against 85 K for guessing their median. Many of the published ones are only upper bounds, and one is disputed. On the old cases, which are no test of the changes, it grew the metal in 19 of the 24 that did (RPBE in 4, and rev-vdW-DF2 in 2 if every adsorbate crowds every other), and wrongly in 3 of the 11 that didn't. It was off by 78 K (16%; +58 K) in 18 lowest reported temperatures of growth, against 47 K for guessing, and by 267 K (50%; +255 K) in 8 of decomposition, or 126 K (24%; +37 K) with graphite, against 86 K. Temperatures outside 50 to 650 °C count as those ends, and without graphite 9 of the 15 precursors didn't decompose below 650 °C. Most of the processes that grew the metal burn the ligands of Ru, Rh or Ir, and none confirms the model's growth from a chloride, or of a silicide or an aluminide.", "The model also missed our pass mark on published processes for Co, Cu, Ni, Pt, W and four nitrides, with no silicide or aluminide among them. They were listed beforehand, but the model was then changed after runs on closely related cycles, and a few weren't calculated. In rev-vdW-DF2 it grew the metal in 13 of 15 that did (7 if every adsorbate crowds every other, and 4 in RPBE), though two of those were only a Cu precursor's own decomposition. The count stayed at 13 until more of nitrogen's steps were added, which made it 14, but that came after these results had been seen, so the gain is no test. It grew the metal in just 2 of 12 more that had been set aside as poorer tests. It grew a conducting nitride in 2 of 10 that did, and only from 450 °C. Of 28 that gave an oxide, another nitride or nothing, it wrongly grew the conductor in 11 (4 with that crowding), and nothing in 14. With O₂ or O₃ as the only co-reactant, all 12 processes of Co, Cu, Ni and W really gave oxides, but it gave the metal in 7. It was off by a mean 122 K (23% of the absolute temperature; +89 K with its sign) in 11 lowest reported temperatures of growth, most of all on the nitrides, against 79 K for guessing their median. In 11 temperatures of decomposition, many only bounds and none on Cu or Ni, it was off by 264 K (51%; +264 K), or 135 K (26%; +84 K) with graphite, against 66 K. Those figures count as 650 °C the 2 that didn't grow below that, and the 7 that didn't decompose (1 with graphite).", "Against the tabulated enthalpies of 26 whole reactions of 12 precursors (halides, carbonyls and RuO₄), for each molecule of precursor, the mean absolute error was 1.57 eV (47% of the mean size) in rev-vdW-DF2, 1.59 (47%) in r²SCAN+rVV10, 1.94 (57%) in optB88-vdW and 1.76 (52%) in RPBE. Every one was too far uphill in every method, so the methods' spread doesn't show this error. VASP repeated three of them in all but RPBE, and was a further 0.05 to 0.36 eV uphill (2% to 13% of the error). In rev-vdW-DF2, 93 differences between them of over 0.3 eV (5.1 on average) were 15% off, and 95% had the right sign. So rev-vdW-DF2 missed our pass mark (0.5 eV and 15%). For 3 that burn two precursors' ligands, the mean absolute error was 5.53 eV (8.9% of the mean size) in rev-vdW-DF2, 4.46 (7.1%) in r²SCAN+rVV10, 5.67 (9.1%) in optB88-vdW and 4.88 (7.8%) in RPBE. So rev-vdW-DF2 missed our pass mark (the same).", "Against 15 barriers of small molecules on Ru, Rh, Ir and NiAl, derived from measurements (three are those of functionals that match molecular beams, one of them RPBE), the mean absolute error was 0.41 eV (46% of the mean size) in rev-vdW-DF2, 0.50 (55%) in r²SCAN+rVV10, 0.35 (39%) in optB88-vdW and 0.16 (18%) in RPBE. On average rev-vdW-DF2 put the 7 from the gas 0.56 eV (77%) too low, the 5 splittings on the surface 0.29 eV (31%) too low and the 3 recombinations 0.28 eV (22%) too high. In rev-vdW-DF2, 29 differences between them of over 0.2 eV (0.87 on average) were 58% off, and 86% had the right sign. So rev-vdW-DF2 missed our pass mark (0.2 eV and 25%, with differences under 50% off and 85% right in sign). RPBE met it. Trends between faces are barely tested. No measured case had a halogen, a precursor or a large ligand, or was on Mo or a silicide.", "Against 9 binding energies of H, O and small molecules on Ru, Rh and Ir, derived from measurements, the mean absolute error was 0.33 eV (29% of the mean size) in rev-vdW-DF2, 0.49 (43%) in r²SCAN+rVV10, 0.33 (29%) in optB88-vdW and 0.29 (25%) in RPBE. In rev-vdW-DF2, all of them were too strong. RPBE's error is mostly that of NH₃ and two alkanes, which it binds too weakly or not at all. In rev-vdW-DF2, 7 differences between them of over 0.2 eV (0.61 on average) were 25% off, and 100% had the right sign. So rev-vdW-DF2 missed our pass mark (0.2 eV and 25%, with differences under 50% off and 85% right in sign). Trends between faces are barely tested. No measured case had a halogen, a precursor or a large ligand, or was on Mo or a compound."], "this_network": {"fragments": 54, "steps": {"with a saddle": 66, "with no saddle on their lowest proposed path": 3, "with an estimated top": 9, "dropped, since a fragment of theirs falls apart by itself": 6, "left out for want of a value": 1}, "layers": 11, "left_out": ["SiCl* + H* → HCl* + Si*"]}, "how_steps_are_given": "Each functional's list is the reaction energy and the barrier (electronic, in eV), and log10 of the rate constant per second at 200, 300 and 400 °C. All are for the bare face, and count from reactants that lie apart, so crowding changes them. A rate is the constant times each reactant's coverage, and a landing's is for one site at its dose's pressure. The bonds and the prefactor are rev-vdW-DF2's, and the prefactor goes with the electronic barrier at 300 °C. The lists of fastest steps rank only scissions, chosen transfers and desorption, and not additions or most other reverse steps, which may be faster.", "cycle": {"simulation": "rev-vdW-DF2's at 250 °C", "outcome": "self-limited growth, with solid C favoured", "its last cycle's balance for each Ni atom, to two figures, without traces but with side reactions, which an endless supply of gas can make huge": "0.24 [NiCl2]2(g) + 0.52 NiCl2(g) + 0.61 SiH(CH3)3(g) → Ni(s) + 0.25 SiCl4(g) + 0.27 SiHCl3(g) + 0.83 C2H2(g) + 1.8 H2(g)", "route": "One closed route along that cycle's net flows, for one unit of Ni. Others run beside it, so its net reaction needn't be the balance.", "net": {"reaction": "1/2 [NiCl2]2(g) + 1/2 SiH(CH3)3(g) → Ni(s) + 1/2 SiCl4(g) + 3/4 C2H2(g) + 7/4 H2(g)", "electronic energy, and free energy at 200, 300 and 400 °C with each gas at 1 bar, in eV": {"rev-vdW-DF2": [0.57, -0.72, -0.92, -1.12], "r²SCAN+rVV10": [1.14, -0.15, -0.35, -0.56], "optB88-vdW": [0.61, -0.68, -0.88, -1.08], "RPBE": [0.91, -0.38, -0.58, -0.78]}, "agreement": "The functionals agree on the sign at 300 °C, where they differ by up to 0.57 eV, or 84% of its mean size.", "by_other_methods": {"about": "Enthalpy at 298 K, partly from measurement. The gases and the solid's free atoms are in each method, in Gaussians, with rev-vdW-DF2's vibrations. The atoms condense by their elements' measured enthalpies of sublimation (CRC Handbook, 2000), and a compound forms from its elements in rev-vdW-DF2. It has no spin–orbit coupling, whose lowering of a heavy atom would put deposition further downhill. No rate or simulation uses it. Against the tabulated enthalpies of 12 reductions of gaseous halides and oxides by H₂, the mean absolute error was 0.46 eV (20% of the mean size) in ωB97M-V, 0.55 (23%) in ωB97M(2) and 0.35 (15%) in CCSD(T). So ωB97M-V missed our pass mark (0.5 eV and 15%). On the 26 reactions by which the slabs' methods were checked, the mean absolute error was 0.72 eV (21% of the mean size) in ωB97M-V, 0.85 (25%) in ωB97M(2) and 0.32 (9.4%) in CCSD(T). On the 3 that burn ligands, the mean absolute error was 1.68 eV (2.7% of the mean size) in ωB97M-V, 1.68 (2.7%) in ωB97M(2) and 0.32 (2.1%) in CCSD(T) (on the 1 that gave a value). No scored case had Rh or Ir. The double hybrid ωB97M(2) can break down on Ni and Co complexes: it gives 4.0 eV for Ni(CO)4 → Ni + 4 CO, over twice CCSD(T)'s 1.9. No scored case had Co.", "enthalpy_at_25_°C_eV": {"ωB97M-V": 0.67, "ωB97M(2)": 0.87}}}, "doses": [{"dose": "NiCl2", "sum": "1/2 [NiCl2]2(g) + 1/2 SiCl* → Ni(s) + 1/2 SiCl4(g) + 1/2 Cl*", "steps": [{"step": "[NiCl2]2(g) → 2 NiCl2*", "times": "1/2", "rev-vdW-DF2": [-5.27, 0.0, 3.5, 2.4, 1.1], "r²SCAN+rVV10": [0.0], "optB88-vdW": [-5.24, 0.0, 3.4, 2.2, 0.9], "RPBE": [-3.0, 0.0, 0.0, -1.1, -2.0]}, {"step": "NiCl2* → NiCl* + Cl*", "rev-vdW-DF2": [0.14, 0.32, 9.3, 9.8, 10.3], "r²SCAN+rVV10": [0.07, 0.27, 9.8, 10.3, 10.6], "optB88-vdW": [0.14, 0.32, 9.3, 9.9, 10.3], "RPBE": [0.12, 0.31, 9.4, 10.0, 10.4], "bonds_at_the_saddle": "Ni–Cl 2.81 Å", "log10_prefactor": 12.7}, {"step": "NiCl* → Ni* + Cl*", "rev-vdW-DF2": [0.01, 0.23, 9.9, 10.4, 10.7], "r²SCAN+rVV10": [-0.02, 0.14, 10.9, 11.2, 11.4], "optB88-vdW": [0.05, 0.28, 9.5, 10.0, 10.4], "RPBE": [0.12, 0.37, 8.5, 9.1, 9.6], "bonds_at_the_saddle": "Ni–Cl 2.77 Å", "log10_prefactor": 12.4}, {"step": "SiCl* + Cl* → SiCl2*", "times": "1/2", "rev-vdW-DF2": [0.58, 0.71, 5.5, 6.8, 7.8], "r²SCAN+rVV10": [0.67, 0.82, 4.3, 5.8, 6.9], "optB88-vdW": [0.53, 0.67, 5.9, 7.1, 8.0], "RPBE": [0.43, 0.64, 6.2, 7.4, 8.2], "bonds_at_the_saddle": "Si–Cl 2.54 Å", "log10_prefactor": 13.1}, {"step": "SiCl2* + Cl* → SiCl3*", "times": "1/2", "rev-vdW-DF2": [0.64, 0.66, 5.7, 6.9, 7.8], "r²SCAN+rVV10": [0.83, 0.84, 3.7, 5.3, 6.4], "optB88-vdW": [0.6, 0.64, 5.9, 7.1, 7.9], "RPBE": [0.61, 0.67, 5.6, 6.9, 7.7], "bonds_at_the_saddle": "Si–Cl 2.41 Å", "log10_prefactor": 12.7}, {"step": "SiCl3* + Cl* → SiCl4*", "times": "1/2", "rev-vdW-DF2": [1.59, 1.94, -8.4, -4.8, -2.3], "r²SCAN+rVV10": [1.86, 2.19, -11.1, -7.0, -4.1], "optB88-vdW": [1.42, 1.83, -7.3, -3.8], "RPBE": [0.75, 1.64, -5.2, -2.2, 0.0], "bonds_at_the_saddle": "Cl–Si 2.09 Å", "log10_prefactor": 12.2}, {"step": "SiCl4* → SiCl4(g)", "times": "1/2", "rev-vdW-DF2": [0.44, 0.44, 11.6, 12.2, 12.6], "r²SCAN+rVV10": [0.57, 0.57, 10.2, 11.1, 11.6], "optB88-vdW": [0.57, 0.57, 10.2, 11.0, 11.6], "RPBE": [-0.34, 0.0, 13.0, 13.1, 13.1], "log10_prefactor": 16.1}, {"step": "Ni* → Ni(s)", "reaction_energy_eV": {"rev-vdW-DF2": -1.17, "r²SCAN+rVV10": -1.26, "optB88-vdW": -1.11, "RPBE": -1.05}}]}, {"dose": "SiH(CH3)3", "sum": "1/2 SiH(CH3)3(g) + 1/2 Cl* → 3/4 C2H2(g) + 7/4 H2(g) + 1/2 SiCl*", "steps": [{"step": "SiH(CH3)3(g) → SiH(CH3)3*", "times": "1/2", "rev-vdW-DF2": [-0.41, 0.0, 5.0, 4.9, 4.9], "r²SCAN+rVV10": [-0.48, 0.0, 5.0, 4.9, 4.9], "optB88-vdW": [-0.53, 0.0, 5.0, 4.9, 4.9], "RPBE": [0.27, 0.27, -0.4, 0.3, 0.8]}, {"step": "SiH(CH3)3* → Si(CH3)3* + H*, with no saddle by assumption", "times": "1/2", "note": "Many starts of SiH(CH3)3* fell apart as they relaxed on the learned potential PET-MAD, so the simulation lets it split and rejoin with no saddle, beside any path that has one. DFT didn't test that.", "reaction_energy_eV": {"rev-vdW-DF2": -1.09, "r²SCAN+rVV10": -1.11, "optB88-vdW": -0.92, "RPBE": -0.55}}, {"step": "Si(CH3)3* → Si(CH3)2* + CH3*", "times": "1/2", "rev-vdW-DF2": [-0.22, 0.32, 8.8, 9.4, 9.7], "r²SCAN+rVV10": [-0.27, 0.3, 9.0, 9.5, 9.9], "optB88-vdW": [-0.11, 0.38, 8.1, 8.8, 9.2], "RPBE": [-0.02, 0.49, 7.0, 7.9, 8.5], "bonds_at_the_saddle": "C–Si 2.34 Å", "log10_prefactor": 12.2}, {"step": "Si(CH3)2* + Cl* → SiCl(CH3)2*", "times": "1/2", "rev-vdW-DF2": [0.42, 0.45, 7.4, 8.3, 8.9], "r²SCAN+rVV10": [0.52, 0.53, 6.5, 7.6, 8.3], "optB88-vdW": [0.35, 0.42, 7.8, 8.6, 9.1], "RPBE": [0.29, 0.4, 8.0, 8.8, 9.3], "bonds_at_the_saddle": "Si–Cl 2.35 Å", "log10_prefactor": 12.3}, {"step": "SiCl(CH3)2* → SiClCH3* + CH3*", "times": "1/2", "rev-vdW-DF2": [-0.07, 0.51, 7.2, 8.1, 8.7], "r²SCAN+rVV10": [-0.09, 0.51, 7.2, 8.1, 8.7], "optB88-vdW": [0.08, 0.62, 6.1, 7.1, 7.9], "RPBE": [0.17, 0.72, 5.0, 6.3, 7.2], "bonds_at_the_saddle": "C–Si 2.33 Å", "log10_prefactor": 12.6}, {"step": "SiClCH3* → SiCl* + CH3*", "times": "1/2", "rev-vdW-DF2": [0.1, 0.81, 3.9, 5.4, 6.4], "r²SCAN+rVV10": [0.15, 0.91, 2.8, 4.5, 5.6], "optB88-vdW": [0.2, 0.85, 3.5, 5.0, 6.1], "RPBE": [0.28, 0.88, 3.2, 4.7, 5.8], "bonds_at_the_saddle": "C–Si 2.38 Å", "log10_prefactor": 12.5}, {"step": "CH3* → CH2* + H*", "times": "3/2", "rev-vdW-DF2": [0.02, 0.65, 7.6, 8.6, 9.3], "r²SCAN+rVV10": [0.12, 0.74, 6.5, 7.7, 8.6], "optB88-vdW": [0.07, 0.69, 7.1, 8.2, 9.0], "RPBE": [0.12, 0.73, 6.7, 7.9, 8.7], "bonds_at_the_saddle": "C–H 1.74 Å", "log10_prefactor": 14.3}, {"step": "CH2* → CH* + H*", "times": "3/2", "rev-vdW-DF2": [-0.38, 0.29, 10.8, 11.2, 11.5], "r²SCAN+rVV10": [-0.29, 0.35, 10.0, 10.6, 11.0], "optB88-vdW": [-0.36, 0.31, 10.5, 10.9, 11.3], "RPBE": [-0.33, 0.32, 10.4, 10.9, 11.3], "bonds_at_the_saddle": "C–H 1.67 Å", "log10_prefactor": 13.7}, {"step": "2 CH* → C2H2*", "times": "3/4", "rev-vdW-DF2": [-0.32, 0.75, 5.0, 6.5, 7.4], "r²SCAN+rVV10": [-0.52, 0.66, 6.0, 7.3, 8.1], "optB88-vdW": [-0.28, 0.78, 4.6, 6.1, 7.2], "RPBE": [-0.31, 0.78, 4.7, 6.2, 7.2], "bonds_at_the_saddle": "C–C 1.90 Å", "log10_prefactor": 13.0}, {"step": "C2H2* → C2H2(g)", "times": "3/4", "rev-vdW-DF2": [2.83, 2.83, -12.8, -7.6, -4.0], "r²SCAN+rVV10": [2.99, 2.99, -14.6, -9.1, -5.3], "optB88-vdW": [2.65, 2.65, -10.9, -6.1], "RPBE": [1.99, 1.99, -3.9, -0.3, 2.2], "log10_prefactor": 17.2}, {"step": "2 H* → H2*, with no saddle by assumption", "times": "7/4", "note": "Many starts of H2* fell apart as they relaxed on the learned potential PET-MAD, so the simulation lets it split and rejoin with no saddle, beside any path that has one. DFT didn't test that.", "reaction_energy_eV": {"rev-vdW-DF2": 0.82, "r²SCAN+rVV10": 0.85, "optB88-vdW": 0.79, "RPBE": 0.76}}, {"step": "H2* → H2(g)", "times": "7/4", "rev-vdW-DF2": [0.26, 0.26, 11.8, 12.2, 12.4], "r²SCAN+rVV10": [0.35, 0.35, 10.9, 11.4, 11.7], "optB88-vdW": [0.2, 0.2, 12.5, 12.7, 12.9], "RPBE": [0.0, 0.0, 13.0, 13.1, 13.1], "log10_prefactor": 14.4}]}]}, "competing_reactions": {"fastest_steps_of_each_reactant_and_ligand": {"NiCl2*": [{"step": "NiCl2* + Si* → NiCl* + SiCl*", "note": "Its top is the highest of several saddles.", "rev-vdW-DF2": [0.13, 0.16, 11.0, 11.3, 11.5], "r²SCAN+rVV10": [0.22, 0.22, 10.4, 10.8, 11.1], "optB88-vdW": [0.11, 0.2, 10.6, 10.9, 11.2], "RPBE": [-0.27, 0.07, 12.0, 12.1, 12.2], "bonds_at_the_saddle": "Ni–Cl 2.19 Å, Cl–Si 2.48 Å", "log10_prefactor": 12.7}, {"step": "NiCl2* → NiCl* + Cl*", "values": "as above"}, {"step": "NiCl2* + H* → NiCl* + HCl*", "note": "Its top is the highest of several saddles.", "rev-vdW-DF2": [1.83, 1.87, -5.4, -1.8, 0.7], "r²SCAN+rVV10": [2.04, 2.1, -7.9, -3.9, -1.1], "optB88-vdW": [1.77, 1.78, -4.5, -1.0], "RPBE": [1.53, 1.53, -1.3, 1.8, 3.9], "bonds_at_the_saddle": "Ni–Cl 3.53 Å, Cl–H 1.30 Å", "log10_prefactor": 14.6}, {"step": "NiCl2* → NiCl2(g)", "rev-vdW-DF2": [3.18, 3.18, -16.5, -10.7, -6.7], "r²SCAN+rVV10": [3.24, 3.24, -17.1, -11.3, -7.2], "optB88-vdW": [3.14, 3.14, -16.1, -10.4, -6.4], "RPBE": [1.83, 1.83, -2.2, 1.1, 3.3], "log10_prefactor": 17.2}], "SiH(CH3)3*": [{"step": "SiH(CH3)3* → Si(CH3)3* + H*, with no saddle by assumption", "values": "as above"}, {"step": "SiH(CH3)3* → SiH(CH3)3(g)", "rev-vdW-DF2": [0.41, 0.41, 11.0, 11.7, 12.1], "r²SCAN+rVV10": [0.48, 0.48, 10.3, 11.0, 11.6], "optB88-vdW": [0.53, 0.53, 9.7, 10.6, 11.2], "RPBE": [-0.27, 0.0, 13.0, 13.1, 13.1], "log10_prefactor": 15.3}, {"step": "SiH(CH3)3* → Si(CH3)3* + H*", "note": "Its top isn't a converged saddle, but is held where a learned potential's was.", "rev-vdW-DF2": [-1.09, 9.2, 9.6, 10.0], "r²SCAN+rVV10": [-1.11, 0.19, 9.8, 10.2, 10.4], "optB88-vdW": [-0.92, 0.31, 8.6, 9.2, 9.6], "RPBE": [-0.55, 0.44, 7.2, 8.0, 8.6], "log10_prefactor": 11.9}]}, "the_precursor_alone": {"about": "One dose and purge of the precursor on the clean face at 400 °C, in rev-vdW-DF2's simulation.", "gases_given_off_less_taken_up_per_nm2": {"NiCl2(g)": -6.2, "Cl2(g)": 2.3, "[NiCl2]2(g)": -0.019}, "left_on_each_nm2": {"Cl*": 7.7}, "doubt": "For its gases to leave at 400 °C, the model's crowding has to weaken their binding: Cl2's by at least 2.2 eV. On a real face they may stay, or react in another way.", "one_of_its_routes": "NiCl2(g) → Ni(s) + 2 Cl*", "steps": [{"step": "NiCl2(g) → NiCl2*", "rev-vdW-DF2": [-3.18, 0.0, 3.4, 3.8, 3.8], "r²SCAN+rVV10": [-3.24, 0.0, 3.2, 3.8, 3.8], "optB88-vdW": [-3.14, 0.0, 3.5, 3.8, 3.8], "RPBE": [-1.83, 0.0, 3.9, 3.8, 3.8]}, {"step": "NiCl2* → NiCl* + Cl*", "values": "as above"}, {"step": "NiCl* → Ni* + Cl*", "values": "as above"}, {"step": "Ni* → Ni(s)", "values": "as above"}]}, "by_thermodynamics": {"about": "Each reactant's most favourable overall reaction by itself or with the film, whatever its rate, among the calculated solids and this network's gases, by rev-vdW-DF2's free energy at 300 °C.", "NiCl2": {"reaction": "NiCl2(g) → NiCl2(s)", "electronic energy, and free energy at 200, 300 and 400 °C with each gas at 1 bar, in eV": {"rev-vdW-DF2": [-2.03, -1.04, -0.84, -0.64], "r²SCAN+rVV10": [-2.61, -1.61, -1.41, -1.22], "optB88-vdW": [-2.18, -1.18, -0.99, -0.79], "RPBE": [-0.91, 0.09, 0.29, 0.48]}, "agreement": "The functionals disagree on the sign at 300 °C, where they differ by up to 1.70 eV, or 193% of its mean size."}, "SiH(CH3)3": {"reaction": "3 Ni(s) + SiH(CH3)3(g) → Ni3Si(s) + 1/2 C(s) + 5/2 CH4(g)", "electronic energy, and free energy at 200, 300 and 400 °C with each gas at 1 bar, in eV": {"rev-vdW-DF2": [-2.21, -2.95, -3.11, -3.26], "r²SCAN+rVV10": [-2.11, -2.86, -3.02, -3.17], "optB88-vdW": [-1.93, -2.68, -2.83, -2.99], "RPBE": [-2.06, -2.81, -2.96, -3.11]}, "agreement": "The functionals agree on the sign at 300 °C, where they differ by up to 0.28 eV, or 9% of its mean size."}}, "decomposition_in_the_gas": {"method": "Single points in Gaussian bases in our DFT code, on PBE0-D3(BJ) structures, for the single steps that a search with the learned potential OrbMol-v2 found likeliest. Saddles have transition-state theory's rates, and bonds that break without one a ceiling, from rejoining at every collision. The rates are for 10 Pa of the vapour in 100 Pa of N2, and are forward ones alone, so less is lost where the products rejoin. Surfaces, chains and routes of several steps aren't counted, and can be far faster. Against 5 measured rates of silanes' and aluminium alkyls' eliminations at high pressure, the rates were off by a mean factor of 18.1 in ωB97M-V, 19.8 in PBE0-D3(BJ) and 86.0 in r²SCAN-D4. As free-energy barriers, in ωB97M-V, 8 differences between them of over 0.2 eV (0.68 on average) were 29% off, and 100% had the right sign. So ωB97M-V missed our pass mark (tenfold, with differences under 50% off and 85% right in sign). No transition metal's rate was checked, nor the slowing at low pressure. These rates aren't in the simulation.", "NiCl2": {"fastest_at_400_°C": "NiCl2 → NiCl + Cl", "doubts": ["These are the rates of the route through single NiCl2 alone, and neither the vapour's rate nor a ceiling on it: at 300 °C it's mostly oligomers, which may decompose far faster by themselves."], "log10 of the calculated channels' forward rate per second at 200, 300 and 400 °C": {"ωB97M-V": [-29.8, -21.9, -16.8], "PBE0-D3(BJ)": [-31.4, -23.2, -17.9], "r²SCAN-D4": [-35.1, -26.2, -20.6], "ωB97M(2)": [-28.6, -20.9, -16.0], "CCSD(T)": [-32.5, -24.1, -18.7]}, "notes_on_the_results": {"doubts": ["The splitting of Ni2Cl4 isn't counted as decomposition. In ωB97M-V, under 0.1% of the formula units in 10 Pa are single NiCl2 at 100 °C, and 96.7% at 400 °C. The total lacks their reactions with each other, and the oligomers' own channels."]}}, "SiH(CH3)3": {"fastest_at_400_°C": "SiH(CH3)3 → Si(CH3)2 + CH4", "log10 of the calculated channels' forward rate per second at 200, 300 and 400 °C": {"ωB97M-V": [-21.5, -15.3, -10.8], "PBE0-D3(BJ)": [-20.0, -14.0, -9.5], "r²SCAN-D4": [-19.3, -13.0, -8.4], "ωB97M(2)": [-22.0, -15.7, -11.0], "CCSD(T)": [-21.1, -14.9, -10.3]}}}}, "simulated_growth": {"about": "Simulated every 25 °C. Growth is the metal's atoms a nm² in the last cycle, and counts from 0.15. It's unlimited, as in chemical vapour deposition, if it's over 30 or if a dose of the precursor by itself still deposits over a quarter as much after 200 to 1,900 s of it, on the shared steps, which lack any traps or routes that this cycle's add. That deposit may then still be changing, by tenfold or more. What one reactant deposits otherwise is named at about that share, and etching is a net loss of the metal. Such rates assume an endless supply of gas. Self-limited growth needn't be saturated, since the cycle may clear the residues that stop a reactant by itself. A window is where growth is self-limited, the metal's share of the deposit is within 9 at.% of the film's, the precursor doesn't go on depositing with its residues, and no foreign solid is named. One is named only if it's favoured at the end of every dose (in unlimited growth, of the precursor's), among the elements and the incomplete set of compounds, nearly all binary, that were calculated. The face also has to hold over one atom a nm² of each of its foreign elements, even if only in whole ligands, so a solid may be favoured within a window too. Of several, the one that gains most for each of its atoms is named, though another may be more stable. Where the cycles swing, and no solid passes that test in all of them, one that passes it in over half of them is named. All four functionals put every checked deposition from a halide, a carbonyl or RuO4 too far uphill, by about half of its enthalpy's mean size, so a lack of growth, or etching, may be false even where they agree.", "doubt": "For this halide the functionals may err downhill. rev-vdW-DF2's enthalpy of NiCl2(g) → Ni(s) + Cl2(g) at 25 °C is 0.29 eV, 63% under CCSD(T)'s 0.78 (which uses the metal's measured sublimation), and optB88-vdW's is near it. So their growth, above all by the precursor alone, may be false or begin too cold. In rev-vdW-DF2 NiCl2's dose is over 10,000 times its vapour pressure at 50 to 275 °C, so it would probably just condense there. The model doesn't let it, so any growth there may be false. At 100 °C in r²SCAN+rVV10 the cycles don't settle, but swing, and their mean is given. Such swings need the model's uniform layer, and may not be real. Whether rev-vdW-DF2 has a window rests on which adsorbates are assumed to crowd each other.", "rev-vdW-DF2": {"outcomes": {"50 to 75 °C": "no growth of Ni, with solid C favoured", "100 to 425 °C": "self-limited growth, with solid C favoured", "450 to 650 °C": "unlimited growth, with solid C favoured"}, "°C": [100, 150, 200, 250, 300, 350, 400], "Ni in a cycle": [0.4, 11, 11, 12, 14, 19, 20], "Ni from the precursor alone": [0.02, 0, 0, 0, 0.053, 0.41, 2.3], "still_changing_in_the_last_cycle": "75 °C", "earlier_cycles_that_did_grow_where_the_last_doesn't,_if_ten_or_more": {"75 °C": 55}, "at_75_°C_where_the_cycles_give_no_growth": {"left_on_each_nm2": {"CH3C*": 7.9, "SiClCH3*": 1.8, "SiCl2CH3*": 1.7, "C2H2*": 0.4}}}, "r²SCAN+rVV10": {"outcomes": {"50 to 100 °C": "no growth of Ni, with solid C favoured", "125 to 650 °C": "self-limited growth, with solid C favoured"}, "°C": [100, 150, 200, 250, 300, 350, 400], "Ni in a cycle": [0.11, 4.7, 10, 12, 13, 14, 18], "Ni from the precursor alone": [0.013, 0, 0, 0, 0, 0, 0], "still_changing_in_the_last_cycle": "50 °C", "earlier_cycles_that_did_grow_where_the_last_doesn't,_if_ten_or_more": {"75 °C": 22}, "where_the_layer_swings_from_cycle_to_cycle_so_that_the_last_ones'_mean_is_given": "100 °C", "at_100_°C_where_the_cycles_give_no_growth": {"left_on_each_nm2": {"CH3C*": 7.4, "SiCH3*": 2.8, "SiClCH3*": 1.7, "C2H2*": 0.79}}}, "optB88-vdW": {"outcomes": {"50 °C": "no growth of Ni, with solid C favoured", "75 to 500 °C": "self-limited growth, with solid C favoured", "525 to 650 °C": "unlimited growth, with solid C favoured"}, "°C": [100, 150, 200, 250, 300, 350, 400], "Ni in a cycle": [0.69, 10, 12, 13, 18, 19, 20], "Ni from the precursor alone": [0.017, 0, 0, 0, 0.028, 0.22, 1.1], "at_50_°C_where_the_cycles_give_no_growth": {"left_on_each_nm2": {"NiCl2*": 3.7, "SiCl2CH3*": 2.6, "SiCl(CH3)2*": 0.51, "C2H2*": 0.38}, "most_limiting_step": "SiCl(CH3)2* + Cl* → SiCl2(CH3)2*, in the dose and purge of SiH(CH3)3. Its barrier on the bare face is 1.57 eV. Made ten times faster both ways, it raises the growth a few cycles later from 0.078 to 0.18, the most of 13 tried that pile up no residue. Over the last 20 of 200 more cycles the mean growth is 0.22 with that haste, and 0.079 without."}}, "RPBE": {"outcomes": {"50 to 100 °C": "no growth of Ni, with solid C favoured", "125 to 175 °C": "self-limited growth, with solid Ni3Si favoured", "200 to 650 °C": "self-limited growth, with solid C favoured"}, "°C": [100, 150, 200, 250, 300, 350, 400], "Ni in a cycle": [0.1, 1.3, 5.4, 6.4, 11, 13, 12], "Ni from the precursor alone": [0, 0, 0, 0, 0, 0, 0], "still_changing_in_the_last_cycle": "100 °C", "earlier_cycles_that_did_grow_where_the_last_doesn't,_if_ten_or_more": {"100 °C": 43}, "at_100_°C_where_the_cycles_give_no_growth": {"left_on_each_nm2": {"Cl*": 6.3, "SiCl2CH3*": 1.6, "SiCl2*": 1.1, "SiCl3*": 0.71}, "most_limiting_step": "Si(CH3)3* → Si(CH3)2* + CH3*, in the dose and purge of SiH(CH3)3. Its barrier on the bare face is 0.49 eV. Made ten times faster both ways, it raises the growth a few cycles later from 0.11 to 0.2, the most of 12 tried that pile up no residue. Over the last 20 of 200 more cycles the mean growth is 0.23 with that haste, and 0.1 without."}}, "rev-vdW-DF2, if every adsorbate crowds every other": {"50 to 150 °C": "no growth of Ni", "175 to 225 °C": "no growth of Ni, with solid NiCl2 favoured", "250 to 300 °C": "no growth of Ni", "325 to 425 °C": "self-limited growth", "450 to 650 °C": "unlimited growth"}, "rev-vdW-DF2, if a metal atom can join or leave the film with one halogen, as at a kink": {"50 to 75 °C": "no growth of Ni, with solid C favoured", "100 to 350 °C": "self-limited growth, with solid C favoured", "375 to 650 °C": "unlimited growth, with solid C favoured"}}, "one_simulated_cycle": {"about": "Cycle 5 of rev-vdW-DF2's simulation at 250 °C, on each nm². Only the largest amounts are given.", "doses": [{"dose": "NiCl2", "gases_given_off_less_taken_up": {"NiCl2(g)": -6.0, "SiCl4(g)": 2.9, "[NiCl2]2(g)": -2.8, "SiHCl3(g)": 2.3, "C2H2(g)": 0.28, "SiCl2(g)": 0.058, "HCl(g)": 0.0054}, "left_after_its_purge": {"C2*": 4.3, "Cl*": 3.8, "SiCl3*": 3.0}}, {"dose": "SiH(CH3)3", "gases_given_off_less_taken_up": {"H2(g)": 21, "C2H2(g)": 9.5, "SiH(CH3)3(g)": -7.2, "SiHCl3(g)": 0.85, "SiCl(CH3)3(g)": 0.35, "SiCl3CH3(g)": 0.34, "SiCl2(CH3)2(g)": 0.26}, "left_after_its_purge": {"SiCl*": 8.1, "CHC*": 2.8, "C2*": 1.8, "Si*": 0.2, "Cl*": 0.14}}]}, "simulated_window_up_to_400_°C": {"rev-vdW-DF2": "none", "r²SCAN+rVV10": "none", "optB88-vdW": "none", "RPBE": "none", "agreement": "No functional has one.", "rev-vdW-DF2, if every adsorbate crowds every other": "325 to 400 °C", "rev-vdW-DF2, if the steps whose tops weren't found have no barrier": "none", "rev-vdW-DF2, if a metal atom can join or leave the film with one halogen, as at a kink": "none", "self-limited growth, without the window's other conditions": {"rev-vdW-DF2": "100 to 400 °C", "r²SCAN+rVV10": "125 to 400 °C", "optB88-vdW": "75 to 400 °C", "RPBE": "125 to 400 °C"}}}